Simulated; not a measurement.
{"series": "dissociative adsorption, as the crystal changes (reaction: In(CH₃)₃(g) → In(CH₃)₂* + CH₃*; face: (10-10); cover of the other sites: none; site: two bonded surface atoms)", "what_changes": "the crystal", "about": "These values are gathered from the members' own records, and the series may have further members that aren't given here. A pair of members is compared in the methods that have both. The methods disagree on it if two put it in opposite orders, each by more than any stated margin, and it's otherwise too close to tell if one is within that margin. Signs are counted likewise. A percentage is null where the mean size is within the margin. Agreement between methods doesn't show that they're right.", "quantities": [{"quantity": "the reaction energy, in eV", "methods_and_checks": ["Plane-wave PAW DFT on slabs in the DFT code, with no zero-point terms. A learned potential proposed the structures, r²SCAN+rVV10 converged them, and any other method is a single point on those. This sort of step missed our check against measurements. Against 3 measured activation energies of hydrides' and HCl's sticking on Si(001) and Ge(001), with zero-point terms added and the lowest of our mechanisms for each, r²SCAN+rVV10 was off by 0.33 eV on average (98% of their mean size), and too low in each. On the same structures the error was 0.26 eV (77%) in HSE06-D3(BJ), 0.21 eV (62%) in rev-vdW-DF2, 0.19 eV (57%) in RPBE. An apparent activation energy of sticking is only a rough measure of the saddle's energy from the gas. RPBE has no dispersion term, so can put a state that dispersion binds, as it does a large adsorbed molecule, far too high. The methods' agreement is therefore also counted without it."], "members": [{"member": "AlN, at two bonded surface atoms (bare Al and bare N)", "note": "Its own record lists a doubt.", "r²SCAN+rVV10": -2.63, "HSE06-D3(BJ)": -2.84, "rev-vdW-DF2": -2.34, "RPBE": -1.25, "ωB97M-V": -2.67}, {"member": "GaN, at two bonded surface atoms (bare Ga and bare N)", "note": "In its lowest product a fragment is also bonded to a further atom of the surface, and other members may have missed such a form.", "r²SCAN+rVV10": -2.78, "HSE06-D3(BJ)": -2.86, "rev-vdW-DF2": -2.41, "RPBE": -1.21, "ωB97M-V": -2.84}, {"member": "InN, at two bonded surface atoms (bare In and bare N)", "r²SCAN+rVV10": -2.6, "HSE06-D3(BJ)": -2.74, "rev-vdW-DF2": -2.27, "RPBE": -1.27}], "agreement": {"margin": 0.03, "all methods but RPBE": {"on_each_member's_sign": {"agree": 3, "disagree": 0}, "on_each_pair's_order": {"agree": 1, "disagree": 0, "too_close_to_tell": 2}}, "all methods": {"on_each_member's_sign": {"agree": 3, "disagree": 0}, "on_each_pair's_order": {"agree": 0, "disagree": 2, "too_close_to_tell": 1}}, "HSE06-D3(BJ) against r²SCAN+rVV10": {"on_each_member's_sign": {"agree": 3, "disagree": 0}, "on_each_pair's_order": {"agree": 1, "disagree": 0, "too_close_to_tell": 2}, "mean_difference": -0.143, "mean_absolute_difference_as_percent_of_the_mean_size": 5.4, "mean_absolute_difference_in_changes_between_members_as_percent_of_their_mean_size": 72.2}, "rev-vdW-DF2 against r²SCAN+rVV10": {"on_each_member's_sign": {"agree": 3, "disagree": 0}, "on_each_pair's_order": {"agree": 2, "disagree": 0, "too_close_to_tell": 1}, "mean_difference": 0.33, "mean_absolute_difference_as_percent_of_the_mean_size": 12.4, "mean_absolute_difference_in_changes_between_members_as_percent_of_their_mean_size": 44.4}, "ωB97M-V against r²SCAN+rVV10": {"on_each_member's_sign": {"agree": 2, "disagree": 0}, "on_each_pair's_order": {"agree": 1, "disagree": 0}, "mean_difference": -0.05, "mean_absolute_difference_as_percent_of_the_mean_size": 1.8, "mean_absolute_difference_in_changes_between_members_as_percent_of_their_mean_size": 13.3}, "RPBE against r²SCAN+rVV10": {"on_each_member's_sign": {"agree": 3, "disagree": 0}, "on_each_pair's_order": {"agree": 0, "disagree": 2, "too_close_to_tell": 1}, "mean_difference": 1.43, "mean_absolute_difference_as_percent_of_the_mean_size": 53.4, "mean_absolute_difference_in_changes_between_members_as_percent_of_their_mean_size": 133.3}}}, {"quantity": "the adsorption energy, in eV", "methods_and_checks": ["Plane-wave PAW DFT on slabs in the DFT code, with no zero-point terms. A learned potential proposed the structures, r²SCAN+rVV10 converged them, and any other method is a single point on those. This sort of step missed our check against measurements. Against 3 measured activation energies of hydrides' and HCl's sticking on Si(001) and Ge(001), with zero-point terms added and the lowest of our mechanisms for each, r²SCAN+rVV10 was off by 0.33 eV on average (98% of their mean size), and too low in each. On the same structures the error was 0.26 eV (77%) in HSE06-D3(BJ), 0.21 eV (62%) in rev-vdW-DF2, 0.19 eV (57%) in RPBE. An apparent activation energy of sticking is only a rough measure of the saddle's energy from the gas. RPBE has no dispersion term, so can put a state that dispersion binds, as it does a large adsorbed molecule, far too high. The methods' agreement is therefore also counted without it."], "members": [{"member": "GaN, at two bonded surface atoms (bare Ga and bare N)", "note": "In its lowest product a fragment is also bonded to a further atom of the surface, and other members may have missed such a form.", "r²SCAN+rVV10": -1.82, "HSE06-D3(BJ)": -1.93, "rev-vdW-DF2": -1.48, "RPBE": -0.26, "ωB97M-V": -1.87}, {"member": "InN, at two bonded surface atoms (bare In and bare N)", "r²SCAN+rVV10": -2.04, "HSE06-D3(BJ)": -2.1, "rev-vdW-DF2": -1.62, "RPBE": -0.45}], "agreement": {"margin": 0.03, "all methods but RPBE": {"on_each_member's_sign": {"agree": 2, "disagree": 0}, "on_each_pair's_order": {"agree": 1, "disagree": 0}}, "all methods": {"on_each_member's_sign": {"agree": 2, "disagree": 0}, "on_each_pair's_order": {"agree": 1, "disagree": 0}}, "HSE06-D3(BJ) against r²SCAN+rVV10": {"on_each_member's_sign": {"agree": 2, "disagree": 0}, "on_each_pair's_order": {"agree": 1, "disagree": 0}, "mean_difference": -0.085, "mean_absolute_difference_as_percent_of_the_mean_size": 4.4, "mean_absolute_difference_in_changes_between_members_as_percent_of_their_mean_size": 22.7}, "rev-vdW-DF2 against r²SCAN+rVV10": {"on_each_member's_sign": {"agree": 2, "disagree": 0}, "on_each_pair's_order": {"agree": 1, "disagree": 0}, "mean_difference": 0.38, "mean_absolute_difference_as_percent_of_the_mean_size": 19.7, "mean_absolute_difference_in_changes_between_members_as_percent_of_their_mean_size": 36.4}, "RPBE against r²SCAN+rVV10": {"on_each_member's_sign": {"agree": 2, "disagree": 0}, "on_each_pair's_order": {"agree": 1, "disagree": 0}, "mean_difference": 1.58, "mean_absolute_difference_as_percent_of_the_mean_size": 81.6, "mean_absolute_difference_in_changes_between_members_as_percent_of_their_mean_size": 13.6}}}]}